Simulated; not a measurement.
{"formula": "Cs4CuSb2Cl12", "space_group": "C2/m", "property": "band gap", "method": {"name": "HSE06, without phonons or spin–orbit coupling, but for the values that name the coupling", "program": "dft", "known_error": "In our tests on 44 magnetic insulators of 3d metals, HSE06 missed the measured gap, mostly an edge of absorption, by 0.7 eV on average, and was usually too wide."}, "notes": ["That is with the moments along c, and is only an estimate, since a magnet's band edges may be other states in the two methods.", "The remaining notes are on the crystal's structure and ground state.", "r²SCAN+rVV10 can choose the wrong magnetic order, or give one to a crystal that really has none."], "structure": {"cell": {"a": 12.934, "b": 7.278, "c": 12.915, "beta": 111.75}, "sites": [["Cs", "4i", 0.1232, 0, 0.3727], ["Cs", "4i", 0.3744, 0, 0.1229], ["Cu", "2a", 0, 0, 0], ["Sb", "4i", 0.2507, 0, 0.7448], ["Cl", "4i", 0.1267, 0, 0.8695], ["Cl", "4i", 0.3701, 0, 0.6241], ["Cl", "8j", 0.1128, 0.2255, 0.113], ["Cl", "8j", 0.1302, 0.2422, 0.6274]], "relaxed_in": "r²SCAN+rVV10", "starting_structure": "a calculated one from the Materials Project"}, "values": {"band_gap_eV": 1.45, "gap_type": null, "least_direct_gap_eV": null, "band_gap_with_spin_orbit_eV": 1.45, "sizes_of_the_largest_moments_within_atomic_spheres_μB": {"Cu": 0.59}}, "measured": ["Measured: band gap 1.0 eV (monoclinic layered vacancy-ordered perovskite, UV-Vis spectroscopy).", "Measured: band gap 1.0 eV (2D triple-layered perovskite, direct)."], "ground_state": {"method": "r²SCAN+rVV10", "program": "dft", "energy_above_hull_meV_per_atom": 0, "band_gap_eV": 0.47, "band_gap_with_spin_orbit_eV": 0.46, "magnetic_order": "antiferromagnetic"}, "notes_on_the_results": {"notes": ["Whether the gap is direct is left open, since the calculated cell, of 38 atoms, is nearly 4 copies of a smaller one, whose bands it folds together.", "Spin–orbit coupling doesn't change the gap in r²SCAN+rVV10 on this structure, and so is taken not to change HSE06's."]}, "run_times": {"this_property": ["HSE06 single point with band energies (38 atoms, 6 k-points, bands at 9 k-points, spin-polarised): 1.7 min on 32 vCPUs (AMD EPYC)."]}}